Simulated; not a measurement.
{"formula": "LaPdBi", "space_group": "F-43m", "property": "the elastic constants, and the bulk, shear and Young's moduli", "method": {"name": "small strains, starting from the crystal as relaxed in BLYP", "program": "our DFT code", "run_in": "BLYP", "as_run": ["Our DFT code strained the relaxed crystal, in BLYP."], "in_general": "The cell is strained slightly along each independent direction, its atoms are relaxed, and the elastic constants are read from the stresses, in the ground state's own method and magnetic order. The moduli are Hill's means for a dense polycrystal at 0 K. They say how a perfect crystal gives at first, and nothing of when it yields or breaks. Our DFT code, VASP or ABINIT gives the forces and stresses, and our own scripts fit the constants to them. Outside our DFT code they also relax the atoms, and they correct VASP's stress for its cutoff."}, "notes": ["Our DFT code strained the relaxed crystal, in BLYP."], "structure": {"cell": {"a": 7.103}, "sites": [["La", "4a", 0, 0, 0], ["Pd", "4c", 0.25, 0.25, 0.25], ["Bi", "4b", 0.5, 0.5, 0.5]], "relaxed_in": "BLYP", "starting_structure": "a calculated one from the Materials Project"}, "values": {"bulk_modulus_in_GPa": 60, "shear_modulus_in_GPa": 26, "Young's_modulus_in_GPa": 68}, "notes_on_the_results": {"notes": ["Elastic constants in GPa (atoms relaxed under strains of about 2%): C₁₁ = 99.9, C₁₂ = 40.1, C₄₄ = 23.6.", "A polycrystal, by Hill's mean: bulk modulus 60.0 GPa, shear modulus 26.0 GPa, Young's modulus 68.1 GPa, Poisson's ratio 0.31."]}, "run_times": {"this_calculation": ["Our DFT code, BLYP relaxation in a fixed cell for the elastic constants, 2 runs (3 atoms, 15×15×15 k-mesh, 5 steps): 22 to 63 s each on 16 vCPUs."]}}